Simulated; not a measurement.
{"material": "amorphous Zr₈₀Mg₁₂Sr₈ oxynitride with 17% N", "nominal_atomic_percent": {"Mg": 4.51, "N": 10.61, "O": 51.79, "Sr": 3.01, "Zr": 30.09}, "how_its_cells_were_made": "The learned potential PET-MAD-S 1.6 cooled 6 melts of about 98 atoms (starting temperature 3700 to 4300 K) at 88 to 730 K/ps, with its pressure corrected to DFT's, to 45% of their starting temperature, and then to 300 K in a few ps. VASP, in r²SCAN+rVV10 without spin, then relaxed each glass's atoms and volume at 0 K. Springs kept the hot anions from pairing. So fast a quench leaves more disorder than a real glass has, and the composition may really crystallise or unmix.", "cell": "Number 6 of 6. One cell's values scatter about the glass's.", "atoms_in_the_cell": {"Mg": 5, "N": 10, "O": 51, "Sr": 3, "Zr": 29}, "structure": {"method": "A learned potential's quench, last relaxed in r²SCAN+rVV10 by our DFT code.", "cubic_cell_side_angstrom": 10.788, "positions_angstrom": {"Mg": [[8.83, 0.25, 8.42], [6.64, 2.23, 3.73], [3.12, 9.72, 0.3], [3.58, 9.43, 6.8], [3.16, 4.14, 9.36]], "N": [[5.59, 5.47, 0.32], [1.09, 9.96, 1.0], [7.52, 1.58, 5.46], [10.3, 3.16, 7.38], [4.86, 8.55, 1.52], [2.7, 1.13, 3.71], [5.73, 2.53, 1.51], [7.91, 6.29, 2.28], [9.22, 5.65, 9.13], [6.87, 8.69, 4.59]], "O": [[0.01, 5.54, 6.11], [10.43, 2.88, 10.64], [4.63, 7.67, 6.54], [7.79, 3.69, 2.99], [1.36, 2.22, 5.79], [5.49, 6.33, 3.63], [8.59, 9.72, 9.86], [7.57, 7.38, 10.36], [10.52, 7.47, 0.58], [2.68, 0.41, 7.22], [2.69, 5.15, 0.15], [9.64, 9.27, 2.61], [7.39, 10.0, 7.37], [2.29, 6.92, 2.08], [7.06, 4.03, 8.44], [8.09, 1.86, 9.19], [7.25, 7.22, 7.62], [2.1, 8.22, 7.22], [4.68, 5.22, 8.31], [8.0, 1.27, 1.13], [10.01, 0.46, 6.87], [4.74, 2.84, 4.23], [7.4, 9.54, 1.47], [10.78, 0.48, 9.42], [6.03, 0.37, 3.46], [10.04, 3.42, 4.03], [7.99, 4.03, 0.28], [5.9, 0.5, 10.13], [10.61, 6.85, 3.8], [1.37, 8.82, 4.26], [10.23, 7.99, 6.87], [2.82, 7.95, 10.0], [1.96, 2.72, 1.45], [2.59, 6.0, 5.47], [10.35, 4.84, 1.77], [3.92, 0.42, 1.46], [5.2, 7.47, 9.4], [10.48, 1.31, 1.85], [4.03, 4.59, 2.41], [4.85, 9.75, 8.32], [2.02, 3.99, 3.72], [5.15, 1.59, 6.94], [5.66, 4.95, 5.75], [10.32, 0.85, 4.36], [8.17, 5.91, 5.42], [2.69, 0.49, 9.9], [3.46, 3.63, 6.32], [4.76, 2.8, 9.27], [4.37, 10.46, 5.41], [1.94, 2.84, 8.51], [2.08, 5.52, 8.2]], "Sr": [[0.5, 8.59, 9.31], [9.48, 9.54, 5.02], [3.53, 9.6, 3.41]], "Zr": [[9.24, 5.39, 3.74], [0.91, 2.03, 3.58], [6.29, 7.01, 5.65], [9.43, 2.11, 5.65], [1.42, 4.2, 6.81], [9.2, 6.33, 7.19], [3.5, 6.99, 8.17], [1.08, 7.32, 5.59], [3.95, 4.85, 4.5], [0.61, 8.37, 2.27], [6.37, 10.68, 5.63], [5.96, 0.21, 1.48], [9.24, 2.94, 1.62], [6.67, 7.98, 2.61], [0.89, 1.28, 7.75], [9.28, 3.52, 9.09], [1.75, 4.95, 1.85], [4.0, 6.91, 0.6], [9.19, 10.36, 0.98], [6.54, 2.56, 10.33], [3.81, 2.35, 2.36], [5.46, 3.62, 7.22], [6.18, 4.76, 2.06], [6.53, 5.87, 9.36], [1.1, 1.2, 0.23], [9.04, 6.22, 0.42], [6.75, 8.96, 9.01], [4.28, 0.82, 8.75], [3.39, 1.6, 5.55]]}}, "density": {"method": "The volume that VASP's r²SCAN+rVV10 gave after the learned potential's quench.", "known_error": "It was 4% from the measured density (root mean square) in 45 oxide glasses and dense films.", "g_per_cm3": 5.27}, "thermal_conductivity": {"method": "Calculated by the harmonic theory of Allen and Feldman, in r²SCAN+rVV10 without spin, by our plane-wave PAW DFT code. That relaxed the cell's atoms again at its volume, to 0.003 eV/Å, and found its force constants by perturbation theory, at 500 eV and Γ. They were interpolated to 4×4×4 wavevectors, with the long-ranged forces of the Born charges. A mode's diffusivity sums its couplings to the others by the heat flux, and we gave that sum's delta function a Gaussian's standard deviation of 1.1 meV, which is four spacings of the lower half of the modes. The modes have Bose–Einstein statistics, and the structure is frozen at every temperature. Anharmonicity, the long free paths of sound waves, any electrons' heat and a film's interfaces are left out.", "known_error": "It usually reads low, and it failed its check on films. For about 55 bulk oxide glasses at room temperature, it gave a median 0.8 of the measured value, and 0.65 to 1.1 for eight in ten. About a quarter of those were measured as diffusivities, which we multiplied by our own heat capacities. For 19 oxide and nitride films the median was 0.8 too, but that range was 0.5 to 1.6, and it predicted the changes between one laboratory's films no better than assuming none. In–Zn and In–Ga–Zn oxides read 0.45 to 0.75, and no oxide of Hf or Zr could be checked. Other temperatures are nearly unchecked, and the cold values can be much lower still, as Si₃N₄'s was at 100 K.", "cautions": ["Some of these results are doubtful; see the notes after them."], "at_300_k_w_per_m_k": 0.976, "along_x_y_and_z_at_300_k_w_per_m_k": [0.993, 0.955, 0.981], "by_temperature_w_per_m_k": {"100 K": 0.469, "150 K": 0.667, "200 K": 0.809, "250 K": 0.908, "300 K": 0.976, "400 K": 1.06, "500 K": 1.11, "600 K": 1.13}, "notes_on_the_results": {"cautions": ["In this cell, the Bragg reflections are near or over our limit for a glass, so there may be some crystalline order."]}}, "dielectric_response": {"method": "Perturbation theory in r²SCAN+rVV10 by our DFT code, on a shifted 2×2×2 mesh, with the ions' part from the harmonic modes at Γ. One soft mode can dominate that part in a cell.", "known_error": "These weren't themselves checked against measurements. In 356 oxide cells both constants were a median 2% above those of a method in VASP, whose static constant erred by about 25% against measured oxides. That one was 1.6 to 1.8 times too high for five of nine films with much La or Zr, and only 0.4 to 0.6 of the four highest measured constants, those of Nb₂O₅, SrTa₂O₆, LaLuO₃ and a bismuth borate.", "electronic_dielectric_constant": 5.02, "static_dielectric_constant": 24.6, "mean_born_charges_e": {"Mg": 2.16, "N": -3.26, "O": -2.57, "Sr": 2.66, "Zr": 4.99}}, "notes_on_the_results": {"remarks": ["1 of the 6 melts showed Bragg peaks at first, and ended amorphous only when cooled again, faster."]}, "run_times": ["r²SCAN+rVV10 relaxation, perturbation theory with a field and Allen–Feldman sums in our DFT code (98 atoms): 587 s on 16 vCPUs (AMD EPYC)."]}